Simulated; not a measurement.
{"formula": "Cs3RuBr7", "space_group": "P4/mbm", "property": "Bader charges", "method": {"name": "r²SCAN+rVV10, with Bader's analysis of the density", "program": "our DFT code", "known_error": "In our tests on over 100 crystals, our DFT code's and VASP's mean charges of an element differed by 0.01 e in the median, and by about 0.3 e at most, in perchlorates, where our DFT code's match a calculation with all the electrons."}, "notes": ["Sites are numbered by element in the order of the structure's list, and are given only where an element's atoms differ by 0.05 e or more.", "A Bader charge is not an oxidation state: in a salt it's usually smaller, and in an alloy it also counts how the atoms share the space.", "Our own script averages the atoms' charges, and gives any maximum of the density on a bond between two like atoms of a non-metal or metalloid to those atoms.", "The remaining notes are on the crystal's structure and ground state.", "Without a U, the gap in r²SCAN+rVV10 of a compound with moments on an open d shell can be several times too narrow.", "r²SCAN+rVV10 can choose the wrong magnetic order, or give one to a crystal that really has none."], "caution": "The crystal's structure or ground state is in some doubt; see the notes after the results.", "values": {"mean_charges_e": {"Cs": 0.86, "Ru": 1.12, "Br": -0.53}, "charges_of_unlike_sites_e": {"Br1": -0.84, "Br2": -0.48, "Br3": -0.47}, "mean_basin_volumes_Å3": {"Cs": 39.4, "Ru": 13.9, "Br": 38.2}}, "structure": {"cell": {"a": 10.381, "c": 7.41}, "sites": [["Cs", "2a", 0, 0, 0], ["Cs", "4h", 0.1765, 0.6765, 0.5], ["Ru", "2d", 0, 0.5, 0], ["Br", "2b", 0, 0, 0.5], ["Br", "4g", 0.1702, 0.6702, 0], ["Br", "8k", 0.3807, 0.8807, 0.2372]], "relaxed_in": "r²SCAN+rVV10", "starting_structure": "a calculated one from the Alexandria database"}, "ground_state": {"method": "r²SCAN+rVV10", "program": "our DFT code", "energy_above_hull_meV_per_atom": 47, "magnetic_order": "antiferromagnetic"}, "notes_on_the_results": {"notes": ["The remaining notes are on the crystal's structure and ground state.", "The ground state leaves out spin–orbit coupling, which is strong on Ru, and can change or remove the moments, and with them the order and any gap."]}, "run_times": {"this_property": ["Our DFT code, r²SCAN+rVV10 single point with Bader charges (44 atoms, 36 k-points, spin-polarised): 2.4 min on 16 vCPUs (Intel Xeon)."]}}